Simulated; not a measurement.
{"formula": "HfIrAl", "space_group": "P-62m", "property": "Mössbauer parameters", "of": {"nucleus": "193Ir"}, "method": {"name": "r²SCAN", "program": "dft", "known_error": "These runs use's own PAW data, which differ from the ground state's."}, "notes": ["Spin–orbit coupling is left out, which can move the gradients at and beside Hf and Ir. In our tests it moved some heavy elements' by next to nothing, and Bi's in Bi₂Se₃ by over half."], "caution": "The crystal's structure or ground state is in some doubt; see the notes after the results.", "structure": {"cell": {"a": 7.129, "c": 3.478}, "sites": [["Hf", "3f", 0.4023, 0, 0], ["Ir", "1a", 0, 0, 0], ["Ir", "2d", "1/3", "2/3", 0.5], ["Al", "3g", 0.7406, 0, 0.5]], "relaxed_in": "r²SCAN", "starting_structure": "a calculated one from the Open Quantum Materials Database"}, "values": {"sites": {"Ir1": {"isomer_shift_mm_per_s": 1.39, "quadrupole_splitting_mm_per_s": 4.76, "Vzz_1e21_V_per_m2": 30.9, "asymmetry": 0, "Vzz_axis": "along c"}, "Ir2": {"isomer_shift_mm_per_s": 1.87, "quadrupole_splitting_mm_per_s": 6.54, "Vzz_1e21_V_per_m2": 42.4, "asymmetry": 0, "Vzz_axis": "along c"}}, "mean_isomer_shift_mm_per_s": 1.71}, "ground_state": {"method": "r²SCAN", "program": "dft", "energy_above_hull_meV_per_atom": 19, "magnetic_order": "none"}, "notes_on_the_results": {"notes": ["The parameters are for atoms at rest. Velocities are for the γ ray of 73 keV. The splitting has the sign of eQVzz, for the ground level's tabulated quadrupole moment Q of +751 mb (Stone, IAEA, INDC(NDS)-0833, 2021). A site's number counts its element's sites in the structure's order.", "By Löwdin's projections in the DFT code, Ir1's d orbitals hold 8.17 electrons, and dxy + dx²−y² − (dxz + dyz)/2 − dz² is −0.06, with z along the axis of Vzz; Ir2's d orbitals hold 8.02 electrons, and dxy + dx²−y² − (dxz + dyz)/2 − dz² is +0.01, with z along the axis of Vzz. These counts move charge from anions to cations, so they compare only between sites with like neighbours, and to about 0.03 electron. A positive imbalance makes Vzz more positive, but uneven p orbitals, which aren't counted, often outweigh it.", "The isomer shift is against Ir metal, from the density at the nucleus by a straight line that is fitted to the measured shifts of 7 sites. So few sites make the known error itself unsure, and five of them are complex ions, which we calculated in salts of our own choice.", "The remaining notes are on the crystal's structure and ground state.", "The crystal lies 19 meV per atom above another structure of this formula, one from OQMD in space group Pnma."]}, "run_times": {"this_property": ["r²SCAN single point with electric field gradients (9 atoms, 3,456 k-points): 77 s on 4 vCPUs (Intel Xeon).", "r²SCAN single point with electric field gradients on a coarser k-mesh as a check (9 atoms, 1,458 k-points): 2.0 min on 4 vCPUs (Intel Xeon).", "r²SCAN single point (9 atoms, 686 k-points): 28 s on 4 vCPUs (Intel Xeon).", "Together these used 15 vCPU-minutes."]}}